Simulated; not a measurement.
{"formula": "V2FeNi", "space_group": "P4/mmm", "property": "magnetocrystalline anisotropy and orbital moments", "method": {"name": "r²SCAN with spin–orbit coupling, in the projected form, by second variation, summed by tetrahedra", "program": "dft", "known_error": "On 20 ferromagnetic metals in our tests, given their measured structures and orders, it had the measured easy direction for 16 and the anisotropy constant within a factor of two for 10, but another order can reverse its sign. r²SCAN has no unique form for spins that can tilt. On 60 random magnets with small cells, in the DFT code but with smearing, older PAW data and coarser k-meshes, the spin–orbit part in its multicollinear form, which we trust less, differed from the projected form's by a median of 21%, and had the other sign for 6. In the projected form, second variation came within 10% of self-consistent runs for 56 of the 58 of those that had both."}, "notes": ["These values belong to the calculated collinear order, which may well not be the real one, and another order would have others.", "In the calculated order, spins are opposed in all of the Fe–V pairs at 2.53 Å and in none of the Ni–V pairs at 2.53 Å. The real crystal's pattern can be another.", "The anisotropy field is 2K/M, the magnetic hardness is √(K/μ₀M²), and the bound on the energy product is for a coercivity as large as that field.", "The anisotropy is for 0 K, and includes the dipolar energy. We haven't tested the orbital moments against measurements.", "The remaining notes are on the crystal's structure and ground state.", "r²SCAN puts the magnetic metals Cr, Fe and Co too low in energy beside many of their compounds, so one that has been made can seem unstable, most of all where that element is among its competing phases.", "r²SCAN can give a metal moments that are too large, or that the real one lacks, and can choose the wrong order."], "caution": "The crystal's structure or ground state is in some doubt; see the notes after the results.", "values": {"anisotropy_constant_MJ_per_m3": 0.18, "anisotropy_energy_meV_per_magnetic_atom": 0.014, "easy_axis": "c", "direction_is_clear_of_the_k_point_error": true, "anisotropy_field_T": 1.1, "magnetic_hardness_parameter": 1.15, "bound_on_the_energy_product_kJ_per_m3": 34, "spin_magnetisation_T": 0.41, "orbital_moments_μB": {"spins along c": {"V": -0.02, "Fe": 0.037, "Ni": 0.024}, "spins along a": {"V": -0.018, "Fe": 0.034, "Ni": 0.025}}}, "structure": {"cell": {"a": 2.963, "c": 5.676}, "sites": [["V", "2g", 0, 0, 0.2492], ["Fe", "1c", 0.5, 0.5, 0], ["Ni", "1d", 0.5, 0.5, 0.5]], "relaxed_in": "r²SCAN", "starting_structure": "a calculated one from the Alexandria database"}, "ground_state": {"method": "r²SCAN", "program": "dft", "energy_above_hull_meV_per_atom": 131, "magnetic_order": "ferrimagnetic"}, "notes_on_the_results": {"notes": ["Spin–orbit coupling is added to the collinear state by second variation. In r²SCAN the spin moments within atomic spheres are V 1.45, Fe −2.27, Ni 0.51 μB. The magnetic atoms are taken to be those of V, Fe and Ni.", "The easy axis is c. Spins at right angles to it, along a, cost 0.0140 meV per magnetic atom more, so K = 0.180 MJ/m³, to within about 0.035 from the k-points and how they are summed.", "In meV per magnetic atom, the energy along a less that along c is made of +0.0231 from spin–orbit coupling in second variation with smearing, +0.0008 from removing the smearing and −0.0099 from the dipolar fields between the atoms (without a sample's shape). Half the change in each element's spin–orbit energy is V +0.0230, Fe +0.0162, Ni −0.0162. That splits what two elements cause together equally between them, and would add up to the first part if second order were exact.", "Orbital moments are means over a site's atoms, projected on orthogonalised (Löwdin) atomic orbitals, in second variation, and positive where parallel to the atom's spin.", "The dipolar part is summed over the spin density of the run without spin–orbit coupling. It leaves out each atom's field on itself, taking an atom to be all the points that lie nearest to it. With touching spheres as the atoms, it would be −0.0094 meV per magnetic atom, in place of −0.0099.", "In its projected form, r²SCAN sees the spin density only along the direction that is being tested, so a tilt of the spins away from that direction has no exchange field.", "The finest k-mesh has 9,464 points. The directions' energies are summed on it by tetrahedra, which have no smearing but converge more slowly with the k-mesh. The density, the spin and orbital moments and the elements' shares have a Gaussian smearing of 0.1 eV. The PAW data and the cutoff, of 561 eV, are the defaults of the DFT code.", "The remaining notes are on the crystal's structure and ground state.", "The crystal's relaxation moved far from the starting structure."]}, "run_times": {"this_property": ["r²SCAN single point (4 atoms, 1,183 k-points, spin-polarised): 27 s on 4 vCPUs (Intel Xeon).", "NumPy and SciPy, dipolar sum over the spin density: 3 s on 4 vCPUs (Intel Xeon).", "r²SCAN single point with force-theorem magnetic anisotropy, continued from the converged state (4 atoms, 1,183 k-points, 9,464-point k-mesh for the non-self-consistent bands, spin-polarised): 3.3 min on 4 vCPUs (Intel Xeon).", "Together these used 15 vCPU-minutes."]}}